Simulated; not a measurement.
{"step": "Ti(N(CH3)2)* → Ti* + N(CH3)2*", "face": "Ti₅Si₃(0001)", "about": "Part of a network of reactions for the thermal atomic layer deposition of Ti5Si3 on itself. The slab was cut from the crystal at rev-vdW-DF2's lattice (a = 7.444, c = 5.105 Å), and is 7.7 Å thick, with its lowest 53% of atoms held and Si and Ti outermost. In rev-vdW-DF2 it had the lowest surface energy of 13 endings of 3 low-index faces that aren't polar, each in its smallest cell, at chemical potentials midway between those of the film's equilibria with its two neighbouring solids. It's a magnet in rev-vdW-DF2, with up to 0.3 μB on an atom, and the learned potentials that proposed its structures take no spin. In rev-vdW-DF2's tests of this slab with Cl, CO and an adatom, a finer k-mesh than the energies' moved an energy of adsorption by up to 0.005 eV (0.2%), and more held layers by 0.08 eV (3.8%), where the percentages are of those energies' mean size. The moments lie in the slab's held underside, and the calculated crystal has none. They vary by a few μB a cell with the method and the k-mesh, at little cost in energy. r²SCAN+rVV10 would make the clean slab a stronger magnet, and 10 meV an atom lower than without spin, but that state isn't used.", "method": "Plane-wave PAW DFT in our DFT code. rev-vdW-DF2 made the structures and vibrations, from starts that learned potentials proposed, and r²SCAN+rVV10, optB88-vdW and RPBE are single points on those structures. optB88-vdW is close kin to rev-vdW-DF2, so their agreement shows little, and RPBE has no dispersion, so it binds large fragments too weakly. A star marks what is adsorbed. Each fragment is alone in its cell on a clean face, where a film that grows is crowded and rough. Energies are electronic, with no zero-point energy unless they say so. The slab is Ti54Si36, with its lowest 48 atoms held, in a cell of 1.44 nm² by 25 Å, with a dipole correction. Its k-mesh is 2×2 shifted for structures and 3×3 shifted for energies, which are extrapolated from a Gaussian smearing of 0.2 eV. Each energy had a search for lower electronic states. rev-vdW-DF2's also tested for a magnet, and the other methods have spin only where it found one. Wavenumbers are with the slab held still, so by the reduced mass the stretch of a bond to one of its atoms is too low, by up to about half where that atom is much the lighter. Reactants and products are each at their lowest found, and apart, from runs that aren't among those timed here. Atoms count as bonded within 1.22 times the sum of their covalent radii plus 0.1 Å, and hollows of different stacking aren't told apart.", "search": "The learned potential PET-MAD began 18 scans and 40 guesses with the bonds half made, and refined the lowest, which it also tried at 24 other places. Another learned potential climbed from 32 copies of the lowest tops. DFT tried 2 of the lowest paths, and a lower one may exist. Moves between sites and conformers are taken to be faster than the step. One calculator jumped between all these structures, which is the likely cause of any warning on its trajectory's energy.", "known_errors": ["Against 15 barriers of small molecules on Ru, Rh, Ir and NiAl, derived from measurements (three are those of functionals that match molecular beams, one of them RPBE), the mean absolute error was 0.41 eV (46% of the mean size) in rev-vdW-DF2, 0.50 (55%) in r²SCAN+rVV10, 0.35 (39%) in optB88-vdW and 0.16 (18%) in RPBE. On average rev-vdW-DF2 put the 7 from the gas 0.56 eV (77%) too low, the 5 splittings on the surface 0.29 eV (31%) too low and the 3 recombinations 0.28 eV (22%) too high. In rev-vdW-DF2, 29 differences between them of over 0.2 eV (0.87 on average) were 58% off, and 86% had the right sign. So rev-vdW-DF2 missed our pass mark (0.2 eV and 25%, with differences under 50% off and 85% right in sign). RPBE met it. Trends between faces are barely tested. No measured case had a halogen, a precursor or a large ligand, or was on Mo or a silicide.", "In all 26 whole reactions that were checked against tabulated enthalpies (of metal halides, carbonyls and RuO₄), all four methods put the way from the gaseous precursor to the film too far uphill, by a mean 1.6 to 1.9 eV a molecule (47% to 57% of the mean size). Their spread doesn't show this error, and how it's shared among the steps is unknown.", "A random 162 steps were searched again on PET-MAD alone, about three times as hard and from another seed. In rev-vdW-DF2 its top was over 0.1 eV lower (about 14% of a typical barrier) in 24, and that much higher in 11. Only 10 of the lower ones were converged saddles that lead to the products, and those were at most 0.5 eV lower.", "As a test of the program alone, VASP made r²SCAN+rVV10 single points on the same structures for 1099 steps of smaller fragments without spin. Its barriers differed from our DFT code's by a mean 0.004 eV (0.6% of their mean size), and by at most 0.03."], "outcome": "The top is a saddle that was converged on DFT's forces, with a negative curvature along its mode. DFT relaxations from its two sides gave the structures before and after it. Those could stop at 0.05 eV/Å, so either may be a shelf and no true minimum.", "top_above_the_reactants_eV": {"rev-vdW-DF2": 0.64, "r²SCAN+rVV10": 0.71, "optB88-vdW": 0.6, "RPBE": 0.55, "range": "0.16 eV, 26% of their mean size (0.11 eV without RPBE)"}, "reaction_energy_eV": {"rev-vdW-DF2": -0.06, "optB88-vdW": -0.02, "RPBE": 0.11, "signs": "differ, but only by RPBE's"}, "rates": {"about": "By transition-state theory, at kT/h over the highest in free energy of the top and the two sides, with no tunnelling, diffusion or count of equivalent paths. Where two fragments meet, a constant is per site, and is to be multiplied by both coverages. The adsorbate's atoms vibrate harmonically on a rigid slab, with imaginary modes and those under 50 cm⁻¹ raised to that, which understates the entropy of what is loosely bound.", "°C": [200, 300, 400], "forward": {"rev-vdW-DF2_zero_point_change_to_the_top_eV": 0.02, "rev-vdW-DF2_prefactor_over_the_top_at_300_°C_per_s": "5.2e+12", "log10_rate_constant_per_s": {"rev-vdW-DF2": [5.6, 6.9, 7.8], "r²SCAN+rVV10": [4.8, 6.2, 7.2], "optB88-vdW": [6.0, 7.2, 8.1], "RPBE": [6.5, 7.6, 8.4], "range": [1.7, 1.4, 1.2], "range_without_RPBE": [1.2, 1.0, 0.9]}}, "backward": {"rev-vdW-DF2_zero_point_change_to_the_top_eV": -0.01, "rev-vdW-DF2_prefactor_over_the_top_at_300_°C_per_s": "1.5e+13", "log10_rate_constant_per_s": {"rev-vdW-DF2": [5.7, 7.1, 8.0], "r²SCAN+rVV10": [4.8, 6.3, 7.4], "optB88-vdW": [6.6, 7.8, 8.6], "RPBE": [8.5, 9.4, 10.0], "range": [3.7, 3.1, 2.6], "range_without_RPBE": [1.8, 1.5, 1.2]}}}, "in_rev-vdW-DF2": {"apart": {"Ti(N(CH3)2)*": "Ti to 3 Si and 4 Ti; N to 1 Ti; C to 1 Ti; H to 1 Ti", "Ti*": "Ti to 3 Si and 4 Ti", "N(CH3)2*": "C to 1 Ti (×2); H to 1 Ti (×2); N to 3 Ti"}, "along_the_path": {"before": {"eV_against_the_top_on_the_structures_mesh": -0.63, "parting_Ti1–N6_Å": 2.13, "bonded": "Ti to 3 Si and 4 Ti; N to 1 Ti"}, "top": {"eV_against_the_top_on_the_structures_mesh": 0.0, "parting_Ti1–N6_Å": 3.44, "bonded": "Ti to 3 Si and 4 Ti; N to 1 Ti"}, "after": {"eV_against_the_top_on_the_structures_mesh": -0.59, "parting_Ti1–N6_Å": 4.24, "bonded": "Ti to 3 Si and 4 Ti; C to 1 Ti (×2); H to 1 Ti (×2); N to 3 Ti"}}, "at_the_top": {"bonds_to_the_slab_Å": {"Ti1–Ti(s)": [2.47, 3.0, 3.16, 3.22], "Ti1–Si(s)": [2.56, 2.57, 2.59], "N6–Ti(s)": [2.0]}, "own_bonds_Å": {"C2–N6": 1.46, "N6–C7": 1.47}, "bader_charge_e": 0.33, "bader_charges_e": {"Ti1": 0.88, "C2": 0.32, "N6": -1.14, "C7": 0.3}, "work_function_eV": {"clean": 4.54, "with_it": 3.81}, "d_band_centre_of_the_bonded_atoms_when_clean_eV": 1.02, "moment_of_the_cell_μB": {"clean": 2.07, "with_it": 3.97}, "largest_move_of_a_slab_atom_Å": 0.26, "wavenumbers_cm-1": "44i 88 130 159 178 193 202 235 265 282 343 500 901 1009 1050 1090 1100 1192 1356 1387 1409 1418 1436 1459 2801 2864 2868 2909 2923 3001", "structure_Å": "Ti1 0.00 0.00 1.19; C2 -1.19 3.58 2.54; H3 -0.76 3.13 3.46; H4 -1.71 4.50 2.84; H5 -0.30 3.83 1.92; N6 -2.08 2.65 1.86; C7 -3.15 2.26 2.80; H8 -3.78 1.47 2.37; H9 -2.71 1.87 3.74; H10 -3.80 3.12 3.06; Ti(s) 0.02 -0.12 -1.28; Ti(s) -2.11 1.80 0.05; Ti(s) 2.71 0.84 -0.20; Ti(s) -0.50 -2.86 -0.21; Si(s) -2.13 -0.90 0.08; Si(s) 0.44 2.17 -0.13; Si(s) 1.80 -1.52 0.11"}}, "doubts": ["Some of these results are doubtful; see the notes after them."], "notes_on_the_results": {"doubts": ["Ti(N(CH3)2)* has no spin in r²SCAN+rVV10, which would make the slab a stronger magnet. Its energy includes rev-vdW-DF2's change with spin less the clean slab's, of -0.03 eV.", "Ti(N(CH3)2)* had the program's warning on its electronic state: unconfirmed state.", "Ti* has no spin in r²SCAN+rVV10, which would make the slab a stronger magnet. Its energy includes rev-vdW-DF2's change with spin less the clean slab's, of -0.09 eV.", "N(CH3)2* has no spin in r²SCAN+rVV10, which would make the slab a stronger magnet. Its energy includes rev-vdW-DF2's change with spin less the clean slab's, of -0.04 eV.", "N(CH3)2* had the program's warning on its electronic state: unconfirmed state.", "The top has no spin in r²SCAN+rVV10, which would make the slab a stronger magnet. Its energy includes rev-vdW-DF2's change with spin less the clean slab's, of -0.05 eV.", "The top had the program's warning on its electronic state: unconfirmed state."]}, "run_times": ["a search for a fragment's poses with the learned potential PET-MAD (100 atoms): 745 s on 16 vCPUs (AMD EPYC).", "a search for a step's saddles with the learned potential PET-MAD (100 atoms): 1,553 s on 16 vCPUs (AMD EPYC).", "rev-vdW-DF2 search for a saddle and its ends in our DFT code, with the learned potential PET-MAD choosing the steps (100 atoms): 3,424 s on 16 vCPUs (AMD EPYC).", "rev-vdW-DF2 relaxation of a slab in our DFT code (90 atoms): 360 s on 16 vCPUs (AMD EPYC).", "rev-vdW-DF2 single point on a slab in our DFT code, with a search for lower electronic states, 5 runs (90 to 100 atoms): 38 to 9,352 s each on 16 vCPUs (AMD EPYC, Intel Xeon).", "r²SCAN+rVV10 single point on a slab in our DFT code, with a search for lower electronic states, 2 runs (90 to 100 atoms): 283 to 334 s each on 16 vCPUs (Intel Xeon).", "optB88-vdW single point on a slab in our DFT code, with a search for lower electronic states, 2 runs (90 to 100 atoms): 889 to 1,135 s each on 16 vCPUs (AMD EPYC, Intel Xeon).", "RPBE single point on a slab in our DFT code, with a search for lower electronic states, 2 runs (90 to 100 atoms): 470 to 1,175 s each on 16 vCPUs (AMD EPYC).", "searches for saddles and their ends with a learned potential, and not DFT (100 atoms): 33 s on one shared H100.", "rev-vdW-DF2 force constants of an adsorbate by finite differences in our DFT code, 2 runs (100 atoms): 2,033 to 2,086 s each on 16 vCPUs (Intel Xeon)."]}